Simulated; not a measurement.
{"defect": "Y in place of Hf", "place": "3.0 Å from the electrode's outer plane at interface 1, in the monoclinic HfO₂", "stack": "monoclinic HfO₂(010) between Mo(110) electrodes with 5.6 more O per nm²", "series": ["Y in place of the oxide's cation, in a stack of monoclinic HfO₂(010) between Mo(110) electrodes with 5.6 more O per nm², by its depth", "Impurities in place of the oxide's cation at interface 1, in a stack of monoclinic HfO₂(010) between Mo(110) electrodes with 5.6 more O per nm², by the element", "Y in place of the oxide's cation at the interface, for monoclinic HfO₂ between electrodes, by the electrode"], "model": "The clean cell has 255 atoms and an area of 107 Å², with sides of 10.6 and 10.2 Å. It repeats the electrode and the oxide with no vacuum, so it's a shorted capacitor with two interfaces, whose outer planes of metal are 21.5 Å apart. The electrode is 5 atomic planes of bcc Mo(110). It's strained by +2.5% and −1.0% in the plane, to fit the oxide, which has r²SCAN's lattice. The oxide has 6 O atoms beyond its formula for each interface. From interface 1 to 2, its planes of 8 cations have 14, 16, 16, 16, 16, 16, 16 and 14 O atoms before, between and after them. The learned potential PET-MAD annealed its faces from 2200 K, with springs that kept the electrode whole and the layers from mixing. r²SCAN took the lowest of 3 such stacks, tried 14 local disturbances on it (none of the last round lowered it by over 0.06 eV), and relaxed its atoms and period. It is one model, and a real interface has many structures.", "method": "Plane-wave PAW DFT, with waves that fade out about a cutoff of 510 eV and end at 561, a shifted 2×2×1 k-mesh and 0.2 eV of Gaussian smearing, extrapolated to none. The meta-GGA r²SCAN relaxed all the atoms. The screened hybrid HSE06, the meta-GGA LAK and the GGA PBEsol are single points on its structures. Each functional's last run had a search for lower electronic states, and a free spin unless a note says otherwise. A hybrid gives the oxide the widest gap of these, and is the least suited to the metal. The learned potential PET-MAD relaxed 26 starts at this site. r²SCAN relaxed 2 of the resulting forms. Before r²SCAN's lowest form was chosen, another learned potential relaxed 64 distortions of the best so far, and r²SCAN relaxed 1 of the new forms that it gave. The lattice is the clean stack's. Every formation energy includes r²SCAN's step to a 4×4×1 mesh, which is +0.06 eV. The oxide's band edges are its bulk's in the same functional, lined up by the potential at its inner atoms. The cell is neutral, so any charge on the defect comes from the electrodes, whose Fermi level sets it. Every value is for this cell's 9.4 × 10¹³ defects per cm², with no correction to a lone defect. Inside the oxide that density favours smaller charges, lowers a positive defect's levels and raises a negative one's. No value has vibrations or temperature.", "known_errors": "Against 10 measured barriers for electrons, in stacks with stoichiometric interfaces, HSE06 was 1.34 eV off on average (42% of their size), mostly too low. That failed our check, as it did no better between like cases than predicting no change. Against 8 measured barriers for electrons, in stacks with oxidised interfaces, HSE06 was 0.80 eV off on average (25% of their size), mostly too low. That failed our check, as it did no better between like cases than predicting no change. A defect's shift of the barrier had the measured sign in 9 of 9 cases in HSE06, as a median over sites, though 7 of those medians were under 0.1 eV. No formation energy or size of a shift was checked. Where this model's barriers differ from a real gate's, a defect inside the oxide can take another charge there, and its energy differs by about its charge times that. In r²SCAN, doubling the cell's area (at one k-point) lowered the formation energies of charged defects inside the oxide by 0.07 to 0.21 eV in HfO₂ (four cases, averaging 3.5% of their mean size) and by 0.4 to 0.5 eV in SiO₂ (three, 23%). It moved two in amorphous Al₂O₃ by −0.1 and +0.7 eV, the second of which had rebuilt the small cell's glass, and two at an interface by up to 0.06 eV. A harder search, from other random starts, agreed within 0.02 eV in 22 of 23 sampled cases, and lowered one O vacancy in a glass by 1.4 eV (23%). Both used only PET-MAD. Further starts from another learned potential lowered 5 of 50 cases by over 0.1 eV, by a median of 0.4 eV (19%) and up to 4.8, and the method says whether this case had those. No search annealed, so a lower form can still be missed, above all in a glass.", "notes": ["In r²SCAN O79 has left its site, 1.9 Å from the electrode's outer plane at interface 1, for a place 1.7 Å away and 1.3 Å from the electrode's outer plane at interface 1. So the values are of the defect together with that rearrangement.", "The barrier's shift is this form's, and not the defect's in general. In r²SCAN another form, in which no atom has left its site, is 0.18 eV higher, and at this cell's density shifts it by +0.19 eV instead of +0.05."], "conventions": "A formation energy exchanges atoms with hcp Y and hcp Hf. A solid element has its r²SCAN structure and no spin, and a hybrid's energy for a metal is a doubtful zero. Edges and peaks count from the Fermi level, and the near atoms' places from the defect, with z rising through the oxide from interface 1 to 2. The barrier runs from the Fermi level to the oxide's conduction edge. The bands' shift fades towards a far electrode because the two are shorted. The barrier's shift follows that of the bands back to the nearer interface, and a positive one raises the electrode's effective work function. A peak is one in the density of Kohn–Sham states on the oxide's atoms near the defect, between −5 and +2.8 eV, and isn't a charge transition level. An orbital of both spins that lay wholly on those atoms would count as two states.", "the_site_in_the_clean_stack_in_r²SCAN": [{"atom": "Hf91", "bonds_angstrom": ["O 2.04", "O 2.05", "O 2.08", "O 2.15", "O 2.15", "O 2.15", "O 2.27"], "bader_charge": 2.71}], "formation_energy_eV": {"HSE06": -0.18, "LAK": 0.03, "r²SCAN": -0.13, "PBEsol": -0.2}, "electron_barrier_of_the_clean_interface_eV": {"HSE06": 1.72, "LAK": 1.47, "r²SCAN": 1.32, "PBEsol": 1.06}, "shift_of_that_barrier_eV": {"HSE06": 0.04, "LAK": 0.04, "r²SCAN": 0.05, "PBEsol": 0.04}, "agreement_of_the_functionals": {"formation_energy": "within 0.05 eV of zero in some, with a spread of 0.23 eV", "shift_of_the_barrier": "the same sign in all, with a spread of 0.01 eV"}, "relaxed_structure": {"r²SCAN": {"bonds_angstrom": {"Y256": {"O247": 2.16, "O107": 2.23, "O83": 2.25, "O95": 2.25, "O97": 2.33, "O101": 2.33, "Mo64": 3.56}}, "new_bonds_between_host_atoms_angstrom": {"Mo71–O79": 2.09}, "largest_move_of_a_host_atom_angstrom": {"within 5 Å": 1.73, "beyond": 0.12}, "near_atoms_angstrom": {"Y256": [0.0, 0.0, 0.0], "O247": [1.64, -0.73, -1.2], "O107": [-1.01, 1.17, 1.6], "O83": [0.32, 1.77, -1.36], "O95": [1.71, 1.18, 0.88], "O97": [-1.47, -1.37, 1.17], "O101": [1.29, -1.4, 1.34], "Hf87": [1.8, 2.81, -0.32], "Hf85": [2.58, -2.25, -0.24], "Mo65": [-1.0, 1.39, -2.97], "O79": [-1.74, -2.4, -1.75], "Mo61": [1.33, -0.64, -3.11], "Hf111": [2.64, 0.06, 2.27], "O248": [0.8, -3.27, -0.9], "Hf110": [-2.61, 0.07, 2.32], "Hf113": [-0.02, -2.2, 2.75], "Mo64": [-1.13, -1.11, -3.18]}}}, "other_minima_without_the_electronic_search": {"r²SCAN": [{"eV_higher": 0.18, "bonded_to": "seven O"}, {"eV_higher": 1.09, "bonded_to": "six O"}]}, "electrons": {"HSE06": {"oxide_edges_nearest_the_defect_in_the_clean_stack_eV": {"valence": -3.97, "conduction": 1.71}, "those_edges_as_the_layer_of_defects_shifts_them_eV": {"valence": -3.93, "conduction": 1.75}, "peaks_that_it_adds_in_that_gap": "none found", "bader_electrons_gained_by_the_electrode": -0.48, "bader_charges": {"Y256": 2.21, "O247": -1.29, "O107": -1.38, "O83": -1.32, "O95": -1.34, "O97": -1.43, "O101": -1.4}, "their_changes_from_the_clean_stack": {"O247": 0.01, "O107": 0.0, "O83": 0.0, "O95": 0.01, "O97": -0.03, "O101": 0.0}, "spin_on_the_near_atoms_muB": 0.0, "shift_of_the_oxide's_bands_eV_by_distance_from_that_interface": {"5 Å": 0.04, "8 Å": 0.02, "11 Å": 0.01, "14 Å": 0.0, "17 Å": -0.01}}, "LAK": {"oxide_edges_nearest_the_defect_in_the_clean_stack_eV": {"valence": -3.34, "conduction": 1.46}, "those_edges_as_the_layer_of_defects_shifts_them_eV": {"valence": -3.31, "conduction": 1.49}, "peaks_that_it_adds_in_that_gap": "none found", "bader_electrons_gained_by_the_electrode": -0.49, "bader_charges": {"Y256": 2.2, "O247": -1.29, "O107": -1.38, "O83": -1.33, "O95": -1.34, "O97": -1.43, "O101": -1.4}, "their_changes_from_the_clean_stack": {"O247": 0.01, "O107": 0.01, "O83": 0.0, "O95": 0.01, "O97": -0.03, "O101": 0.0}, "spin_on_the_near_atoms_muB": 0.0, "shift_of_the_oxide's_bands_eV_by_distance_from_that_interface": {"5 Å": 0.04, "8 Å": 0.02, "11 Å": 0.01, "14 Å": 0.0, "17 Å": 0.0}}, "r²SCAN": {"oxide_edges_nearest_the_defect_in_the_clean_stack_eV": {"valence": -3.27, "conduction": 1.31}, "those_edges_as_the_layer_of_defects_shifts_them_eV": {"valence": -3.23, "conduction": 1.35}, "peaks_that_it_adds_in_that_gap": "none found", "bader_electrons_gained_by_the_electrode": -0.46, "bader_charges": {"Y256": 2.19, "O247": -1.27, "O107": -1.36, "O83": -1.3, "O95": -1.32, "O97": -1.41, "O101": -1.38}, "their_changes_from_the_clean_stack": {"O247": 0.01, "O107": 0.0, "O83": 0.0, "O95": 0.01, "O97": -0.03, "O101": 0.0}, "spin_on_the_near_atoms_muB": 0.0, "shift_of_the_oxide's_bands_eV_by_distance_from_that_interface": {"5 Å": 0.04, "8 Å": 0.02, "11 Å": 0.01, "14 Å": 0.01, "17 Å": 0.0}}, "PBEsol": {"oxide_edges_nearest_the_defect_in_the_clean_stack_eV": {"valence": -2.92, "conduction": 1.05}, "those_edges_as_the_layer_of_defects_shifts_them_eV": {"valence": -2.89, "conduction": 1.09}, "peaks_that_it_adds_in_that_gap": "none found", "bader_electrons_gained_by_the_electrode": -0.42, "bader_charges": {"Y256": 2.1, "O247": -1.21, "O107": -1.3, "O83": -1.24, "O95": -1.26, "O97": -1.36, "O101": -1.32}, "their_changes_from_the_clean_stack": {"O247": 0.01, "O107": 0.0, "O83": -0.01, "O95": 0.01, "O97": -0.03, "O101": 0.0}, "spin_on_the_near_atoms_muB": 0.0, "shift_of_the_oxide's_bands_eV_by_distance_from_that_interface": {"5 Å": 0.04, "8 Å": 0.02, "11 Å": 0.01, "14 Å": 0.01, "17 Å": 0.0}}}, "run_times": ["search of the defect's forms with the learned potential PET-MAD (255 atoms): 292 s on 16 vCPUs (Intel Xeon).", "relaxation with r²SCAN, 4 runs (255 atoms): 154 to 1,252 s each on 16 vCPUs (AMD EPYC, Intel Xeon).", "single point with r²SCAN, 4 runs (255 atoms): 282 to 1,104 s each on 32 vCPUs (AMD EPYC).", "relaxations with a learned potential, and not DFT (255 atoms): 9 s on one shared H100.", "single point with HSE06, 2 runs (255 atoms): 241 to 253 s each on one H100.", "single point with LAK, 2 runs (255 atoms): 1,218 to 1,455 s each on 32 vCPUs (AMD EPYC).", "single point with PBEsol, 2 runs (255 atoms): 464 to 861 s each on 32 vCPUs (AMD EPYC, Intel Xeon)."]}